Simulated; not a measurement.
{"formula": "Nb2RuPd", "space_group": "P4/mmm", "property": "relaxed structure and formation energy", "method": {"name": "r²SCAN", "program": "dft", "known_error": "On alloys and other crystals with few anions or none in our tests, it missed measured formation enthalpies by 0.05 eV per atom and volumes by 1.5% on average. Its competing phases and elements may have used any of our builds. Put on one zero, their energies agreed within 0.13 meV per atom in nine of ten, but about one magnetic run in fifty ended in another state."}, "notes": ["A learned potential took the relaxation's first steps, and DFT finished it. No distortion of lower symmetry was looked for, except any that an order of spins or orbitals brings, so the crystal may be unstable against one.", "The hull is built from a list of measured and predicted phases of these elements, in the same method. Most of those were relaxed by a learned potential and then loosely by DFT, which in a few left the potential's cell as it was.", "In our tests the cohesive energies of 22 transition metals missed by 0.4 eV per atom on average, and a compound carries its elements' errors in proportion.", "The states at the Fermi level are averaged over about 0.1 eV.", "The formation energy is relative to bcc Nb, hcp Ru and fcc Pd (ferromagnetic in r²SCAN, unlike the real metal; the moments lower that metal by about 10 meV per Pd atom).", "Our list of phases has no other structure of this formula, so none was compared."], "structure": {"cell": {"a": 4.057, "c": 3.855}, "sites": [["Nb", "2e", 0, 0.5, 0.5], ["Ru", "1a", 0, 0, 0], ["Pd", "1c", 0.5, 0.5, 0]], "relaxed_in": "r²SCAN", "before_relaxation": {"source": "a calculated one from the Alexandria database", "space_group": "P4/mmm", "cell": {"a": 4.096, "c": 3.871}, "sites": [["Nb", "2e", 0, 0.5, 0.5], ["Ru", "1a", 0, 0, 0], ["Pd", "1c", 0.5, 0.5, 0]]}}, "values": {"formation_energy_eV_per_atom": -0.233, "energy_above_hull_meV_per_atom": 111, "cohesive_energy_eV_per_atom": 6.05, "band_gap_eV": 0.0, "states_at_fermi_level_per_eV_per_atom": 0.82, "unenhanced_sommerfeld_coefficient_mJ_per_K2_per_mol_of_atoms": 1.94, "density_g_per_cm3": 10.29, "volume_Å3_per_atom": 15.86, "magnetic_order": "none", "dimensions_of_bonding": 3, "is_polar": false, "nearest_neighbours_Å": {"Nb–Pd": 2.8, "Nb–Ru": 2.8}, "neighbours": {"Nb": "4 Ru at 2.80 Å, 4 Pd at 2.80 Å and 4 Nb at 2.87 Å [cuboctahedron]", "Ru": "8 Nb at 2.80 Å and 4 Pd at 2.87 Å [cuboctahedron]", "Pd": "8 Nb at 2.80 Å and 4 Ru at 2.87 Å [cuboctahedron]"}, "shortest_distances_of_other_pairs_Å": {"Ru–Ru": 3.85, "Pd–Pd": 3.85}, "lowest_mixture_of_other_formulas": [{"formula": "NbPd2", "space_group": "Immm", "share_of_atoms": 0.375, "formation_energy_eV_per_atom": -0.436, "structure_is_from": "the Materials Project"}, {"formula": "Nb2Ru", "space_group": "P-3m1", "share_of_atoms": 0.375, "formation_energy_eV_per_atom": -0.275, "structure_is_from": "OQMD"}, {"formula": "NbRu", "space_group": "Immm", "share_of_atoms": 0.25, "formation_energy_eV_per_atom": -0.309, "structure_is_by_analogy": true}], "energy_above_that_mixture_meV_per_atom": 111}, "notes_on_the_results": {"notes": ["No lower state came from starting with parallel or opposed spins."]}, "run_times": {"relaxation_and_ground_state": ["The learned potential PET-MAD, first guess at the structure, which DFT may not use (4 atoms): 12 s on 4 vCPUs (AMD EPYC).", "r²SCAN single point, 13 runs: from 7 s (4 atoms, 588 k-points, light settings) to 31 s (8 atoms, 294 k-points, spin-polarised, light settings) on 4 vCPUs (Intel Xeon), summing to 2.8 min.", "r²SCAN relaxation (4 atoms, 588 k-points, 5 steps): 14 s on 4 vCPUs (Intel Xeon).", "r²SCAN relaxation (4 atoms, 3,072 k-points, 5 steps): 23 s on 16 vCPUs (Intel Xeon).", "r²SCAN single point with band energies (4 atoms, 686 k-points, bands at 307 k-points): 17 s on 4 vCPUs (Intel Xeon).", "Together these used 20 vCPU-minutes."]}}